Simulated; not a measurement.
{"formula": "CsSrRhO3", "space_group": "C2/m", "property": "plasma frequency and Fermi velocity", "method": {"name": "r²SCAN", "program": "The DFT code and BoltzTraP2 26.3.1", "known_error": "In our tests on 28 metals, its plasma frequencies missed the measured ones by 13% in the median and were mostly too high, most of all in the magnets Fe and FeSn, at 1.7 and 2.6 times the measured."}, "notes": ["BoltzTraP2 interpolated the bands from 360 irreducible k-points. The sums over the Fermi surface are at 300 K, without spin–orbit coupling. The plasma frequency is Drude's, unscreened. All electrons are taken to have one mean free path λ, which isn't calculated. Correlations that make electrons heavier are left out.", "These are the figures of the magnetic order that is given, and can change much with that order.", "The remaining notes are on the crystal's structure and ground state.", "Without a U, r²SCAN can turn an insulating oxide or halide with moments into a metal.", "r²SCAN can give a metal moments that are too large, or that the real one lacks, and can choose the wrong order."], "caution": "Some of these results are doubtful; see the notes after them.", "structure": {"cell": {"a": 13.633, "b": 3.962, "c": 8.323, "beta": 105.27}, "sites": [["Cs", "4i", 0.1428, 0, 0.0647], ["Sr", "4i", 0.152, 0, 0.573], ["Rh", "4i", 0.4928, 0, 0.7023], ["O", "4i", 0.0067, 0, 0.3053], ["O", "4i", 0.345, 0, 0.6266], ["O", "4i", 0.3619, 0, 0.2368]], "relaxed_in": "r²SCAN", "starting_structure": "a calculated one from the Alexandria database"}, "values": {"plasma_frequency_eV": 1.78, "rms_fermi_velocity_1e5_m_per_s": 2.66, "resistivity_times_mean_free_path_1e-16_ohm_m2": 53.7, "lowest_plasma_frequency_eV": 0.04, "highest_plasma_frequency_eV": 3.09, "resistivity_times_mean_free_path_along_best_axis_1e-16_ohm_m2": 17.9, "resistivity_times_mean_free_path_along_worst_axis_1e-16_ohm_m2": null}, "ground_state": {"method": "r²SCAN", "program": "dft", "energy_above_hull_meV_per_atom": 43, "magnetic_order": "antiferromagnetic"}, "notes_on_the_results": {"notes": ["The plasma frequency is 3.09 eV along b, 0.05 at 12° from c and 0.04 at 12° from the normal to the bc plane, with a root mean square of 1.78. On their own k-mesh, these sums have 0.31 states per eV and atom at the Fermi level.", "The resistivity times λ is 17.9 × 10⁻¹⁶ Ω m² along b, 9700 at 3° from a and 21000 at 3° from the normal to the ab plane, with a harmonic mean of 53.7. A product of over 999 isn't given as a value, since it is only rough, and the k-mesh's noise can make it far too low.", "A plasma frequency under 0.2 eV may be mostly the k-mesh's noise.", "Its free electrons move almost only along one direction. Such a metal often opens a gap by a Peierls distortion, which needs a larger cell or less symmetry than the relaxation allows.", "The remaining notes are on the crystal's structure and ground state.", "The ground state leaves out spin–orbit coupling, which is strong on Rh, and can change or remove the moments, and with them the order and any gap."]}, "run_times": {"this_property": ["r²SCAN single point with band energies, 5 runs (24 atoms, 240 k-points, spin-polarised): from 73 s (bands at 320 k-points) to 3.2 min (bands at 360 k-points) on 16 vCPUs, summing to 8.9 min.", "BoltzTraP2, band interpolation and Boltzmann transport, 3 runs (24 atoms, 12 bands): from 3 s (360 irreducible k-points) to 4 s (140 irreducible k-points) on 4 vCPUs, summing to 11 s.", "Together these used 2.4 vCPU-hours."]}}